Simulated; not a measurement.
{"formula": "Ac2PH2Br", "space_group": "P-3m1", "property": "electric field gradients and quadrupole couplings", "method": {"name": "r²SCAN", "program": "dft", "known_error": "In our tests on 74 crystals, 83 quadrupole couplings of various elements lay typically 10% from the measured ones, and within 25% four times in five, though small ones can be far off."}, "notes": ["The gradients are for atoms at rest. Vzz is the tensor's principal value of largest size. A coupling is the size of eQVzz/h, for the isotope's tabulated quadrupole moment Q (Stone, IAEA, INDC(NDS)-0833, 2021).", "We haven't compared a gradient at Ac with measurement, so the known error doesn't cover it.", "Our tests had no ²H.", "The values leave out spin–orbit coupling.", "The remaining notes are on the crystal's structure and ground state.", "The gap in r²SCAN is typically 20 to 30% too narrow, by our tests."], "structure": {"cell": {"a": 4.297, "c": 8.459}, "sites": [["Ac", "2d", "1/3", "2/3", 0.2192], ["P", "1a", 0, 0, 0], ["H", "2d", "1/3", "2/3", 0.7427], ["Br", "1b", 0, 0, 0.5]], "relaxed_in": "r²SCAN", "starting_structure": "a calculated one from the Alexandria database"}, "values": {"sites": {"Ac": {"Vzz_1e21_V_per_m2": 26.9, "asymmetry": 0.0}, "P": {"Vzz_1e21_V_per_m2": -0.131, "asymmetry": 0.0}, "H": {"Vzz_1e21_V_per_m2": -0.32, "asymmetry": 0.0, "isotope": "2H", "quadrupole_coupling_size_MHz": 0.022, "highest_NQR_line_MHz": 0.017}, "Br": {"Vzz_1e21_V_per_m2": 5.14, "asymmetry": 0.0, "Vzz_axis": "along c", "isotope": "79Br", "quadrupole_coupling_size_MHz": 38.4, "highest_NQR_line_MHz": 19.2}}}, "ground_state": {"method": "r²SCAN", "program": "dft", "energy_above_hull_meV_per_atom": 0, "magnetic_order": "none"}, "notes_on_the_results": {"notes": ["By Löwdin's projections, Br's p orbital along the axis of Vzz holds 1.71 electrons, and the two across it 1.78 each on average. These counts move charge from anions to cations, so they compare only between sites with like neighbours, and to about 0.03 electron. In our tests an imbalance of under 0.2 electron followed the gradient poorly."]}, "run_times": {"this_property": ["r²SCAN single point with electric field gradients (6 atoms, 375 k-points): 13 s on 4 vCPUs (Intel Xeon).", "r²SCAN single point (6 atoms, 375 k-points): 18 s on 4 vCPUs (Intel Xeon).", "Together these used 2.1 vCPU-minutes."]}}